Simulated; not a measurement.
{"material": "amorphous SiO₂/largely crystalline HfO₂ with an oxide layer of 75% Rb and 25% Nb", "family": "dipole layers between amorphous silica and largely crystalline hafnia", "design": {"dopant": "Nb", "codopant": "Rb", "share": 75}, "added_cations_1e14_per_cm2": {"Nb": 1.81, "Rb": 5.44}, "method": "Learned potentials made this structure. NEP89 quenched the two films, and PET-MAD relaxed them, and then, with every mass set to 25 u, melted the middle of the stack at 5000 K, held it at 3200 K for 4.5 ps, cooled it to 1400 K in 9 ps and then to 100 K, and relaxed it. r²SCAN at 500 eV (PAW, Γ point, dipole correction) then relaxed it for up to 12 steps, towards 0.12 eV/Å. Atoms tagged 0 stayed where the potentials put them, and those tagged 2 moved as one body. The undoped stacks' and crystalline oxides' values were calculated beforehand in the DFT code, with the same PAW files. A threshold shift is the vacuum step of a blank, which is the same stack with a layer of HfO₂, less this stack's.", "check_against_measurements": "This method missed its check: for six elements, differences between mean shifts were 0.32 V off, where 0.25 was allowed and predicting no change gives 0.44. That supports a large change's direction, and not its size. The other quantities are unchecked. No measured shift was compared for Nb. No measured shift was compared for Rb.", "limits": "There is no silicon channel, gate metal or fixed charge, and the layer was put at the interface by hand. The potentials have no explicit long-range electrostatics. PET-MAD's energies favour large dipoles more than r²SCAN's do, so it probably exaggerates differences between layers. The slab's free faces can set its gap. The melt's height is fixed by an assumed volume for each oxide, which the added thickness mostly repeats.", "note": "This is one small glass. Its step scatters from glass to glass by 0.6 to 1.2 V, depending on the layer, so only the mean of many is a prediction. A state's shares are as the DFT code divides it among the atoms, and another division would give other shares.", "zero_of_the_shifts": "The blank only adds HfO₂ to HfO₂, which should shift nothing, yet its vacuum step lies 0.26 ± 0.05 V from that of the stack with no layer, for an unknown cause. So the zero of these shifts is unsure by about that much, and those from the blank were mostly more negative than the measured ones.", "threshold_shift_of_all_cells_V": {"mean": -1.664, "standard_error": 0.115, "cells": 126, "mean_from_the_stack_with_no_layer": -1.396}, "r2SCAN": {"vacuum_step_hafnia_less_silica_eV": -0.399, "slab_gap_eV": 3.025, "highest_filled_state_shares": {"O": 0.93, "Si": 0.0, "Hf": 0.06, "Rb": 0.01, "Nb": 0.0}, "lowest_empty_state_shares": {"O": 0.3, "Si": 0.01, "Hf": 0.02, "Rb": 0.0, "Nb": 0.67}, "threshold_shift_V": -0.691, "largest_force_left_eV_per_angstrom": 0.095, "dopants": {"Nb": {"effective_coordination_number": 4.38, "oxygen_bond_angstrom": 1.911, "share_of_its_oxygens_on_Si": 0.22, "share_of_its_oxygens_on_Hf": 0.67}, "Rb": {"effective_coordination_number": 5.42, "oxygen_bond_angstrom": 2.952, "share_of_its_oxygens_on_Si": 0.4, "share_of_its_oxygens_on_Hf": 0.56}}, "Si_O_Si_bridges": 46, "oxygens_on_one_Si": 4, "O_O_bonds": 0}, "structure_from_the_learned_potentials": {"cell_angstrom": [10.5, 10.5, 30.0], "elements": "O O O Si O O Si Si O O O O O O Si O O Si Si O O O Si O O Si Si Si Si O O O Si Si O O O O O O O O O Si O Si O O O O O O Si Si Si O Si O Si O Si O O Si O Si Si O O O O O O O Hf Hf O O O Hf O O O Hf O Hf Hf O O O O Hf O Hf O O Hf O Hf O Hf O O Hf O Hf O O O O O O Hf O O O O Hf Hf Hf O O O O O Hf O Hf O O O Hf Hf Hf O O Hf O Hf O O O O O O O O Rb O Rb Rb Rb Nb O Nb Rb O O O Rb", "tags": "0101010001001100011110011111000000101000011100110011001110000000111100112121111221111222211111112111122221221222211122112221111212112112212211211111111111111111", "positions_angstrom": [[1.491, 1.993, 9.064], [2.873, 2.266, 12.799], [9.067, 2.102, 5.558], [4.622, 8.962, 12.293], [9.126, 8.83, 7.716], [3.82, 2.603, 10.546], [10.117, 4.784, 8.44], [3.852, 3.66, 6.727], [1.049, 8.034, 7.782], [4.433, 8.579, 10.676], [8.272, 7.332, 5.715], [5.706, 0.946, 8.285], [7.478, 2.215, 9.967], [0.326, 10.181, 9.111], [5.2, 6.271, 7.341], [8.322, 10.027, 5.52], [3.523, 3.583, 8.287], [0.709, 0.941, 10.007], [3.992, 3.235, 12.063], [1.847, 4.271, 10.101], [8.331, 8.895, 12.031], [2.605, 4.09, 5.814], [10.39, 8.672, 8.718], [1.627, 0.468, 11.242], [9.032, 6.424, 12.044], [8.554, 2.258, 11.204], [7.389, 10.154, 11.696], [9.791, 5.054, 11.562], [1.323, 4.971, 6.189], [8.034, 4.657, 5.912], [4.728, 7.453, 6.336], [4.507, 6.543, 8.789], [7.152, 0.854, 9.036], [3.943, 8.838, 6.631], [2.517, 6.884, 10.338], [4.949, 4.838, 6.637], [9.805, 4.874, 9.978], [9.481, 3.463, 7.736], [6.614, 1.457, 5.839], [8.233, 0.871, 7.817], [0.058, 4.29, 5.45], [7.279, 10.131, 10.061], [5.412, 3.369, 12.683], [3.679, 7.778, 9.49], [1.112, 4.947, 7.817], [1.286, 8.006, 6.17], [9.958, 1.742, 10.619], [5.953, 9.952, 12.359], [4.82, 10.1, 6.205], [6.773, 6.34, 7.602], [8.891, 3.712, 11.98], [10.091, 7.973, 10.182], [9.26, 3.594, 6.118], [5.319, 1.043, 6.694], [2.672, 3.035, 9.493], [3.398, 4.845, 12.016], [2.386, 0.734, 12.641], [9.29, 6.03, 7.8], [9.034, 8.709, 6.091], [0.013, 8.662, 5.442], [8.076, 6.075, 6.719], [2.578, 8.879, 5.781], [1.52, 6.485, 5.692], [8.101, 0.973, 6.194], [4.742, 7.721, 13.237], [2.187, 5.461, 11.115], [9.644, 7.981, 11.782], [0.219, 8.469, 12.886], [3.565, 8.89, 8.21], [4.25, 2.17, 6.298], [3.471, 10.042, 12.786], [1.753, 7.795, 15.186], [6.793, 5.274, 23.852], [7.393, 4.235, 20.557], [4.081, 5.511, 23.952], [3.76, 5.354, 20.293], [10.318, 8.903, 18.27], [1.489, 10.252, 16.33], [10.49, 6.972, 20.628], [4.197, 1.608, 23.991], [8.105, 0.159, 23.994], [5.583, 0.013, 20.512], [2.195, 1.737, 17.84], [9.449, 8.569, 20.28], [7.745, 7.97, 17.029], [6.862, 7.201, 23.166], [1.298, 3.467, 22.383], [5.159, 7.224, 24.385], [10.378, 3.391, 23.971], [2.424, 0.954, 20.234], [9.906, 3.295, 19.753], [1.78, 1.831, 15.852], [7.387, 0.223, 16.856], [1.399, 10.481, 18.636], [8.17, 1.206, 21.673], [10.042, 1.149, 18.112], [9.455, 8.981, 23.787], [2.5, 6.621, 21.053], [9.659, 3.301, 17.644], [6.152, 5.424, 17.936], [9.396, 1.4, 20.075], [7.921, 7.959, 24.558], [8.208, 6.084, 22.021], [9.071, 5.01, 23.546], [5.588, 1.857, 22.558], [4.248, 8.95, 20.172], [2.611, 2.017, 22.91], [4.791, 5.298, 22.137], [0.19, 10.207, 20.468], [2.226, 4.923, 23.389], [2.875, 10.4, 24.151], [8.38, 8.914, 22.077], [6.283, 3.779, 22.404], [3.334, 4.498, 18.526], [3.171, 9.358, 21.85], [7.799, 3.404, 17.104], [10.154, 6.67, 24.032], [4.07, 8.837, 23.621], [6.46, 3.592, 18.79], [6.504, 7.228, 18.546], [4.528, 3.558, 24.466], [5.389, 10.418, 24.112], [7.916, 3.198, 23.45], [8.154, 9.872, 19.218], [2.391, 3.776, 20.751], [9.204, 5.333, 20.231], [5.01, 3.532, 20.341], [9.282, 1.702, 23.328], [5.5, 9.042, 18.334], [0.103, 0.253, 23.939], [7.59, 1.922, 19.248], [3.343, 2.581, 19.311], [6.725, 0.018, 22.486], [6.367, 0.416, 18.687], [3.451, 2.482, 15.455], [2.774, 7.251, 23.847], [1.584, 0.121, 22.418], [4.955, 7.059, 19.905], [1.19, 6.728, 22.64], [5.695, 8.672, 22.218], [0.182, 1.78, 21.832], [10.392, 4.908, 21.948], [0.732, 8.697, 22.754], [9.616, 5.24, 18.223], [9.582, 9.251, 15.452], [0.816, 5.42, 12.045], [1.394, 0.537, 13.934], [8.375, 5.75, 15.494], [8.076, 7.1, 19.67], [6.198, 2.059, 14.925], [3.44, 5.267, 14.887], [6.122, 5.838, 11.486], [0.814, 9.212, 14.724], [5.14, 1.994, 18.258], [8.759, 9.496, 17.202], [1.466, 6.67, 17.954], [8.013, 1.088, 12.226], [0.379, 3.266, 16.067], [2.788, 9.077, 18.846], [4.311, 9.273, 15.76]]}, "structure_after_r2SCAN": {"cell_angstrom": [10.5, 10.5, 30.0], "elements": "O O O Si O O Si Si O O O O O O Si O O Si Si O O O Si O O Si Si Si Si O O O Si Si O O O O O O O O O Si O Si O O O O O O Si Si Si O Si O Si O Si O O Si O Si Si O O O O O O O Hf Hf O O O Hf O O O Hf O Hf Hf O O O O Hf O Hf O O Hf O Hf O Hf O O Hf O Hf O O O O O O Hf O O O O Hf Hf Hf O O O O O Hf O Hf O O O Hf Hf Hf O O Hf O Hf O O O O O O O O Rb O Rb Rb Rb Nb O Nb Rb O O O Rb", "tags": "0101010001001100011110011111000000101000011100110011001110000000111100112121111221111222211111112111122221221222211122112221111212112112212211211111111111111111", "positions_angstrom": [[1.491, 1.993, 9.064], [2.603, 2.166, 12.818], [9.067, 2.102, 5.558], [4.647, 8.956, 12.236], [9.126, 8.83, 7.716], [3.746, 2.598, 10.617], [10.117, 4.784, 8.44], [3.852, 3.66, 6.727], [1.049, 8.034, 7.782], [4.458, 8.615, 10.62], [8.272, 7.332, 5.715], [5.706, 0.946, 8.285], [7.482, 2.197, 9.976], [0.3, 10.179, 9.098], [5.2, 6.271, 7.341], [8.322, 10.027, 5.52], [3.523, 3.583, 8.287], [0.725, 0.919, 10.004], [3.789, 3.137, 12.184], [1.862, 4.312, 10.087], [8.372, 8.857, 11.975], [2.605, 4.09, 5.814], [10.39, 8.672, 8.718], [1.625, 0.346, 11.2], [8.92, 6.346, 11.93], [8.571, 2.207, 11.205], [7.422, 10.101, 11.655], [9.74, 4.992, 11.539], [1.323, 4.971, 6.189], [8.034, 4.657, 5.912], [4.728, 7.453, 6.336], [4.507, 6.543, 8.789], [7.152, 0.854, 9.036], [3.943, 8.838, 6.631], [2.556, 6.868, 10.402], [4.949, 4.838, 6.637], [9.775, 4.775, 9.966], [9.481, 3.463, 7.736], [6.614, 1.457, 5.839], [8.233, 0.871, 7.817], [0.058, 4.29, 5.45], [7.301, 10.106, 10.024], [5.168, 3.181, 12.91], [3.68, 7.771, 9.496], [1.112, 4.947, 7.817], [1.286, 8.006, 6.17], [9.982, 1.723, 10.628], [5.997, 9.909, 12.327], [4.82, 10.1, 6.205], [6.773, 6.34, 7.602], [8.868, 3.65, 11.998], [10.055, 7.878, 10.094], [9.26, 3.594, 6.118], [5.319, 1.043, 6.694], [2.661, 3.049, 9.506], [3.281, 4.763, 12.138], [2.285, 0.571, 12.663], [9.29, 6.03, 7.8], [9.034, 8.709, 6.091], [0.013, 8.662, 5.442], [8.076, 6.075, 6.719], [2.578, 8.879, 5.781], [1.52, 6.485, 5.692], [8.101, 0.973, 6.194], [4.756, 7.685, 13.132], [2.161, 5.449, 11.179], [9.599, 7.859, 11.672], [0.276, 8.216, 12.682], [3.565, 8.89, 8.21], [4.25, 2.17, 6.298], [3.533, 10.05, 12.733], [1.539, 7.14, 14.977], [6.521, 4.388, 23.627], [7.122, 3.399, 20.29], [3.809, 4.625, 23.727], [3.522, 4.509, 20.086], [10.088, 8.045, 18.077], [1.367, 9.559, 16.196], [10.232, 6.093, 20.419], [3.926, 0.722, 23.766], [7.833, -0.727, 23.769], [5.307, -0.873, 20.3], [1.858, 0.983, 17.776], [9.2, 7.69, 20.059], [7.586, 7.176, 16.826], [6.591, 6.315, 22.941], [1.027, 2.581, 22.158], [4.888, 6.338, 24.16], [10.107, 2.505, 23.746], [2.192, 0.059, 20.081], [9.624, 2.408, 19.537], [1.611, 1.124, 15.773], [7.108, -0.627, 16.653], [1.169, 9.632, 18.489], [7.889, 0.326, 21.446], [9.75, 0.242, 17.857], [9.184, 8.095, 23.562], [2.267, 5.794, 20.813], [9.402, 2.447, 17.448], [5.922, 4.584, 17.614], [9.106, 0.511, 19.852], [7.65, 7.073, 24.334], [7.936, 5.198, 21.796], [8.799, 4.124, 23.321], [5.316, 0.971, 22.334], [4.01, 8.038, 19.973], [2.34, 1.131, 22.685], [4.519, 4.412, 21.912], [-0.06, 9.34, 20.262], [1.955, 4.037, 23.164], [2.604, 9.514, 23.926], [8.108, 8.028, 21.852], [6.011, 2.893, 22.179], [3.186, 3.628, 18.303], [2.905, 8.47, 21.626], [7.555, 2.559, 16.885], [9.882, 5.784, 23.807], [3.799, 7.951, 23.396], [6.187, 2.736, 18.556], [6.291, 6.367, 18.275], [4.256, 2.672, 24.241], [5.117, 9.532, 23.887], [7.644, 2.312, 23.225], [7.924, 9.059, 19.031], [2.13, 2.933, 20.528], [8.939, 4.455, 20.019], [4.774, 2.656, 20.168], [9.01, 0.816, 23.104], [5.272, 8.164, 18.128], [-0.169, -0.633, 23.714], [7.314, 1.084, 19.024], [3.112, 1.703, 19.188], [6.453, -0.868, 22.261], [6.112, -0.452, 18.495], [3.353, 1.57, 15.395], [2.502, 6.365, 23.622], [1.313, -0.765, 22.193], [4.749, 6.157, 19.654], [0.919, 5.842, 22.415], [5.424, 7.786, 21.993], [-0.099, 0.908, 21.603], [10.124, 4.02, 21.721], [0.461, 7.811, 22.53], [9.378, 4.386, 18.016], [9.44, 8.583, 15.263], [0.742, 5.386, 12.026], [1.266, 0.103, 13.854], [8.433, 4.974, 15.354], [7.829, 6.24, 19.44], [6.076, 1.306, 14.721], [3.832, 4.238, 15.537], [6.0, 5.684, 11.691], [0.699, 8.627, 14.599], [4.875, 1.117, 18.074], [8.562, 8.743, 17.0], [1.212, 5.826, 17.728], [8.034, 1.028, 12.208], [0.182, 2.544, 15.926], [2.554, 8.227, 18.633], [4.145, 8.697, 15.642]]}, "run_times": ["melt and quench of 2 cells with the learned potential PET-MAD, 64 runs (160 atoms): 2,134 to 6,205 s each on 4 vCPUs (AMD EPYC, Intel Xeon).", "r²SCAN relaxation, 126 runs (160 atoms): 122 to 906 s each on 16 vCPUs (AMD EPYC, Intel Xeon).", "HSE06 single point, 4 runs (160 atoms): 405 to 897 s each on 16 vCPUs (AMD EPYC, Intel Xeon)."]}